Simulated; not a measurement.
{"formula": "Cu3AuZn6", "space_group": "P2_1/m", "property": "orbital make-up of the electronic states", "method": {"name": "r²SCAN, with Löwdin's projections of the states", "program": "our DFT code", "known_error": "In our tests on 61 crystals, our DFT code and VASP agreed within 0.05 eV on a centre and 1 point on a share nine times in ten, but another choice of orbitals often changes a share by 10 to 60% of itself, and typically moves a centre by 0.1 eV, or by 0.3 for an early metal's d and 0.7 for a metal's p."}, "notes": ["Our DFT code projects the states on free atoms' orbitals, made orthogonal by Löwdin's method, and our own script averages over energy, so counts and shares are approximate.", "A shell's centre is the mean energy of the middle 80% of its filled states, over all its element's atoms, and its marks are the means around their 10% and 90% points. Its count includes its share of the bonds, so a formally empty shell has one too.", "In our tests against measurement (in arXiv:1505.05245 and arXiv:2007.11150), r²SCAN put the d states of Zn and Cd 1.6 to 3.2 eV too high.", "Energies are from the Fermi level, and states are counted down to −12 eV, or −17 for Zn 3d. A shell may have gaps between its marks, so its centre is a mean and needn't be a level. Weight in a distant band can pull a mark far out, and the centre too.", "Densities of states are of both spins, and are converged to about 5%, except beside narrow peaks and in dips. Those at the Fermi level are averaged over about 0.1 eV, so beside a steep edge they take in its tail.", "These states are calculated without spin–orbit coupling, which would split Au 5d."], "caution": "Some of these results are doubtful; see the notes after them.", "values": {"filled_shells": {"Cu 3d": {"electrons_per_atom": 9.8, "centre_eV": -3.33, "lower_mark_eV": -4.4, "upper_mark_eV": -2.5}, "Au 5d": {"electrons_per_atom": 9.8, "centre_eV": -5.3, "lower_mark_eV": -7.3, "upper_mark_eV": -3.4}, "Zn 3d": {"electrons_per_atom": 10.0, "centre_eV": -7.83, "lower_mark_eV": -8.4, "upper_mark_eV": -7.1}}, "states_at_the_fermi_level_per_eV_per_atom": 0.24, "mean_states_per_eV_per_atom_in_ranges_from_the_fermi_level": {"−1.5 to 0 eV": 0.29, "−0.3 to 0 eV": 0.25, "0 to 0.3 eV": 0.24, "0 to 1.5 eV": 0.21}, "shares_at_the_fermi_level_percent": {"Cu 3d": 9, "Au 5d": 3, "Zn 3d": 2, "the rest": 87}, "states_at_the_fermi_level_per_eV_per_atom_of_its_element": {"Cu 3d": 0.074, "Au 5d": 0.061, "Zn 3d": 0.006}}, "structure": {"cell": {"a": 7.146, "b": 4.272, "c": 9.352, "beta": 109.56}, "sites": [["Cu", "2e", 0.1031, 0.25, 0.2278], ["Cu", "2e", 0.2964, 0.25, 0.0314], ["Cu", "2e", 0.6987, 0.25, 0.6419], ["Au", "2e", 0.88, 0.25, 0.4224], ["Zn", "2e", 0.0852, 0.25, 0.7414], ["Zn", "2e", 0.3099, 0.25, 0.5215], ["Zn", "2e", 0.4827, 0.25, 0.3219], ["Zn", "2e", 0.5008, 0.25, 0.8355], ["Zn", "2e", 0.6945, 0.25, 0.1245], ["Zn", "2e", 0.8975, 0.25, 0.9351]], "relaxed_in": "r²SCAN", "starting_structure": "a calculated one from the Alexandria database"}, "ground_state": {"method": "r²SCAN", "program": "our DFT code", "energy_above_hull_meV_per_atom": 36, "magnetic_order": "none"}, "notes_on_the_results": {"notes": ["Within 1.5 eV of the Fermi level the density of states, per eV and atom and averaged over about 0.1 eV, is highest (0.33) at −0.70 eV. Within 1.5 eV of the Fermi level it is lowest (0.18) at the upper end of that range.", "The rest of the states lies in shells that aren't named, such as most elements' outer s, or in no orbital, as between the atoms. At the Fermi level it is so large that the named shells are a poor description. Most metals' empty p shells aren't projected on, so their neighbours' counts and shares take in part of that weight."]}, "run_times": {"this_property": ["Our DFT code, r²SCAN single point with density of states (20 atoms, 192 k-points, 1,200-point k-mesh for the density of states): 3.0 min on 16 vCPUs (Intel Xeon)."]}}